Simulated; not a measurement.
{"formula": "HgGa4As4Se", "space_group": "R3m", "property": "point defect", "of": {"defect": "Mg on Ga's site", "site": ["Ga", "3a", 0, 0, 0.1949]}, "method": {"name": "HSE06 supercell at one k-point, with the atoms held where r²SCAN+rVV10 left them after a search in PBEsol, and corrected for its size", "program": "VASP 6.6.1, with our DFT code for the band gap and the permittivities, and pydefect 0.10.1 for the correction"}, "notes": ["Only the nearest neighbours are listed, so longer bonds may be left out.", "A shallow level's depth isn't the hybrid's own, since the model takes its mass and permittivity from the study in r²SCAN.", "The remaining notes are on the crystal's structure and ground state.", "Without spin–orbit coupling, a narrow gap in r²SCAN+rVV10 of a compound of Sb, Te, Hg or Tl can be too wide as well as too narrow.", "With spin–orbit coupling a gap in r²SCAN+rVV10 is usually too narrow, so it needn't be nearer the real one than the gap without."], "caution": "Some of these results are doubtful; see the notes after them.", "values": {"host_band_gap_eV": 0.98, "stable_charges": [0, -1], "transition_levels": [{"charges": "0/-1", "above_valence_band_eV": 0.02, "below_conduction_band_eV": 0.96, "kind": "shallow acceptor"}]}, "structure": {"cell": {"a": 4.026, "c": 50.365}, "sites": [["Hg", "3a", 0, 0, 0], ["Ga", "3a", 0, 0, 0.1949], ["Ga", "3a", 0, 0, 0.3992], ["Ga", "3a", 0, 0, 0.5925], ["Ga", "3a", 0, 0, 0.7971], ["As", "3a", 0, 0, 0.0503], ["As", "3a", 0, 0, 0.2436], ["As", "3a", 0, 0, 0.4479], ["As", "3a", 0, 0, 0.8457], ["Se", "3a", 0, 0, 0.6402]], "relaxed_in": "r²SCAN+rVV10", "starting_structure": "a calculated one, made by putting other elements into a structure from the Materials Project or the Crystallography Open Database and relaxing it with the learned potential PET-OMat"}, "ground_state": {"method": "r²SCAN+rVV10", "program": "our DFT code", "energy_above_hull_meV_per_atom": 17, "magnetic_order": "none"}, "notes_on_the_results": {"notes": ["Charges from +1 to −1 were calculated, in a supercell of 70 atoms whose images lie 10.7 Å apart. There, at one mean-value k-point, away from Γ, VASP relaxed ten defect structures with PBEsol, and then, with r²SCAN+rVV10, the best at each charge that the defect held. A relaxation stops, often at its first step in the second functional, once it is predicted to gain under 4 meV more in the first or 8 meV in the second, and that gain is counted. One that runs out of steps may have up to 50 meV left. The size correction (after Kumagai and Oba) uses a static permittivity of 14.7 to 15.8 by axis. Of three sites it is on the one that is lowest at a charge of −1, by 0.05 and 0.12 eV in PBEsol. Its other charges were started only there, and on another site its levels may differ. Of the four sites that Ga has, only three were calculated.", "VASP then ran HSE06 on two of the defect's structures and on the perfect cell, with the atoms held. Those are the states that were stable in r²SCAN or might become so, and the hybrid hasn't tested any other charge. The valence-band top is the perfect cell's highest level, moved by r²SCAN's step from its k-point to the true top, and the gap of 1.0 eV is HSE06's by our DFT code. These values leave out spin–orbit coupling, which narrows the ground state's gap by 0.11 eV.", "As the Fermi level rises through the gap, the defect's charge goes from 0 to −1. (0/−1) is shallow: no deeper state of its hole was found, and a hydrogen-like model with a calculated band mass of 0.42 free-electron masses binds it by roughly 0.024 eV. No positive state was found to be stable in the gap.", "Counting from the valence-band top, the study from r²SCAN+rVV10's energies, in the same gap, has (0/−1) shallow, about 0.024 eV from the valence-band top by a hydrogen-like model.", "At a charge of −1, it has 4 As at 2.53 Å, where Ga had 4 As at 2.46 Å.", "In HSE06 some of the charge is in a band at a charge of 0, so that state is left out.", "These further numbers aren't settled. A state at a charge of 0 isn't counted, since some of the charge is in a band. If it is counted, then by HSE06's own states, at 0 and −1, (0/−1) lies 0.02 eV above the valence-band top. The energy of so spread a hole depends on the cell. At its one k-point, the perfect crystal's highest filled level lies 0.18 eV below the valence-band top, and the hole gains up to 0.08 eV by exchange with itself."], "on_the_method": {"known_error": "Only two deep acceptors' levels were checked, which were 0.06 and 0.13 eV deeper than measured."}}, "run_times": {"this_property": ["Our DFT code, r²SCAN single point, 2 runs (10 atoms): 11 s (49 k-points) and 15 s (196 k-points) on 4 vCPUs (AMD EPYC).", "Our DFT code, r²SCAN single point with band energies (10 atoms, 121 k-points, bands at 88 k-points): 20 s on 16 vCPUs (AMD EPYC).", "Our DFT code, r²SCAN single point with band energies (10 atoms, 121 k-points, bands at 3 k-points): 15 s on 4 vCPUs (AMD EPYC).", "Our DFT code, HSE06 single point (10 atoms, 100 k-points): 1.9 min on 16 vCPUs (AMD EPYC).", "Our DFT code, r²SCAN single point with band energies (10 atoms, 100 k-points, bands at 4 k-points): 12 s on 4 vCPUs (AMD EPYC).", "Our DFT code, r²SCAN DFPT Γ-point phonons, permittivity and Born charges with their ground state (10 atoms, 196 k-points, further k-points of its own for the field's response): 3.1 min on 16 vCPUs (AMD EPYC).", "pydefect, finite-size charge corrections, 10 runs: 2 to 3 s each on 4 vCPUs (AMD EPYC), summing to 21 s.", "Its runs, timed or not, include those on the perfect crystal, and the semilocal search for the defect's structures."]}}